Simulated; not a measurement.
{"formula": "C6H8O6", "space_group": "P2_1", "property": "relaxed structure and formation energy", "method": {"name": "r²SCAN+rVV10", "program": "dft", "known_error": "On molecular and organic crystals with hydrogen in our tests, none with a Hubbard U, it put 14 formation energies 0.1 eV per atom below their measured enthalpies, and made volumes 5% too small, on average. Its competing phases and elements may have used any of our builds. Put on one zero, their energies agreed within 0.13 meV per atom in nine of ten, but about one magnetic run in fifty ended in another state."}, "notes": ["The hull is built from a list of measured and predicted phases of these elements, in the same method. Most of those were relaxed by a learned potential and then loosely by DFT, which in a few left the potential's cell as it was.", "The formation energy leaves out zero-point energy, which matters with so much hydrogen.", "The cohesive energy is relative to free atoms, and not to free molecules.", "An organic compound can lie far above the hull and still keep, since its bonds change only over high barriers.", "The groups are judged by their atoms' distances, and leave out bonds to metals.", "A label such as C1 counts that element's sites, in the structure's order.", "The formation energy is relative to graphite, H₂ molecules and O₂ molecules.", "Our list of phases has no other structure of this formula, so none was compared.", "In a crystal of molecules, the gap in r²SCAN+rVV10 was typically 35 to 45% narrower than by G₀W₀ in our tests."], "structure": {"cell": {"a": 6.442, "b": 7.304, "c": 6.661, "beta": 93.46}, "sites": [["C", "2a", 0.0859, 0, 0.2866], ["C", "2a", 0.1731, 0.9435, 0.4955], ["C", "2a", 0.2675, 0.5829, 0.2202], ["C", "2a", 0.3502, 0.816, 0.444], ["C", "2a", 0.3943, 0.7155, 0.1012], ["C", "2a", 0.4143, 0.8844, 0.2384], ["H", "2a", 0.0046, 0.1306, 0.2783], ["H", "2a", 0.0554, 0.8738, 0.5789], ["H", "2a", 0.1097, 0.3941, 0.9194], ["H", "2a", 0.1582, 0.1749, 0.6485], ["H", "2a", 0.2195, 0.8582, 0.9188], ["H", "2a", 0.4327, 0.4478, 0.7572], ["H", "2a", 0.4741, 0.8085, 0.5616], ["H", "2a", 0.4536, 0.1519, 0.9125], ["O", "2a", 0.042, 0.3564, 0.789], ["O", "2a", 0.1777, 0.4455, 0.1599], ["O", "2a", 0.2643, 0.0203, 0.1729], ["O", "2a", 0.2642, 0.0913, 0.6035], ["O", "2a", 0.2673, 0.632, 0.4128], ["O", "2a", 0.3065, 0.7504, 0.9074]], "relaxed_in": "r²SCAN+rVV10", "before_relaxation": {"source": "a measured one from the Crystallography Open Database", "space_group": "P2_1", "cell": {"a": 6.575, "b": 7.43, "c": 6.739, "beta": 93.33}, "sites": [["C", "2a", 0.0862, 0, 0.2874], ["C", "2a", 0.1724, 0.9437, 0.4937], ["C", "2a", 0.2671, 0.5865, 0.2203], ["C", "2a", 0.3463, 0.8178, 0.4422], ["C", "2a", 0.3931, 0.7175, 0.1037], ["C", "2a", 0.4091, 0.8849, 0.2383], ["H", "2a", 0.0104, 0.1165, 0.2931], ["H", "2a", 0.0685, 0.8811, 0.5716], ["H", "2a", 0.1006, 0.3914, 0.8948], ["H", "2a", 0.173, 0.1657, 0.624], ["H", "2a", 0.2312, 0.8393, 0.9113], ["H", "2a", 0.4499, 0.4359, 0.7536], ["H", "2a", 0.4621, 0.8207, 0.5451], ["H", "2a", 0.4674, 0.166, 0.9066], ["O", "2a", 0.0425, 0.3599, 0.786], ["O", "2a", 0.1811, 0.4517, 0.161], ["O", "2a", 0.2602, 0.017, 0.1715], ["O", "2a", 0.2631, 0.0902, 0.5989], ["O", "2a", 0.264, 0.6369, 0.4117], ["O", "2a", 0.3074, 0.7486, 0.9106]]}}, "values": {"formation_energy_eV_per_atom": -0.629, "energy_above_hull_meV_per_atom": 219, "cohesive_energy_eV_per_atom": 4.73, "band_gap_eV": 4.84, "gap_is_direct": false, "least_direct_gap_eV": 4.89, "density_g_per_cm3": 1.87, "volume_Å3_per_atom": 7.82, "magnetic_order": "none", "covalent_groups_of_non_metals_per_formula_unit": {"C6H8O6": 1}, "dimensions_of_bonding": 0, "is_polar": true, "nearest_neighbours_Å": {"H–O": 0.97, "C–H": 1.09, "C–O": 1.21}, "neighbours": {"C1": "1 H at 1.09 Å, 2 O at 1.41 and 1.42 Å and 1 C at 1.53 Å", "C2, C4, C5 and C6": "1 H at 1.09 Å, 1 O at 1.40 to 1.46 Å and 2 C at 1.52 to 1.54 Å", "C3": "2 O at 1.21 and 1.33 Å (121° apart) and 1 C at 1.52 Å", "H1, H2, H6, H7 and H8": "1 C at 1.09 Å", "H3": "1 O at 0.99 Å, facing 1 O at 1.68 Å (O–H···O 168°)", "H4": "1 O at 0.98 Å, facing 1 O at 1.81 Å (O–H···O 159°)", "H5": "1 O at 0.97 Å, facing 1 O at 2.07 Å (O–H···O 118°)", "O1, O4 and O6": "1 H at 0.97 to 0.99 Å and 1 C at 1.40 to 1.41 Å", "O2": "1 C at 1.21 Å", "O3 and O5": "2 C at 1.33 to 1.46 Å (109 to 111° apart)"}, "lowest_mixture_of_other_formulas": [{"formula": "H2O", "space_group": "R-3", "share_of_atoms": 0.6, "formation_energy_eV_per_atom": -1.067, "structure_is_from": "the Materials Project"}, {"formula": "C", "share_of_atoms": 0.25}, {"formula": "CO2", "space_group": "Pa-3", "share_of_atoms": 0.15, "formation_energy_eV_per_atom": -1.384, "structure_is_from": "the Materials Project"}], "energy_above_that_mixture_meV_per_atom": 219}, "measured": ["Measured at 150 K: a = 6.575 Å, b = 7.430 Å, c = 6.739 Å and β = 93.33° (Personal communication to COD, 2020; COD 3500098). The relaxed volume is 4.8% smaller. In the measured cell, the relaxed fractional coordinates put every atom but H within 0.05 Å of its measured place, and every H within 0.22 Å. A measured place of H is often rough, above all where it was found with X-rays, which hardly see H and put it too near the atom that it is bonded to.", "Measured: volume 8.22 Å³/atom (150 K, diffraction)."], "notes_on_the_results": {"notes": ["DFT reaches this structure both by itself and after a learned potential has taken the relaxation's first steps. No distortion of lower symmetry was looked for, except any that an order of spins or orbitals brings, so the crystal may be unstable against one.", "The strongest bonds, judged by their lengths, form separate C₆H₈O₆ groups, and the shortest contact between those is H–O at 1.68 Å. Between atoms other than H it is O–O at 2.65 Å.", "The relaxed crystal is itself among the listed phases, and the Materials Project or the COD lists a sample in its space group.", "No moments survive from a start with parallel spins.", "The band gap is indirect, from a point near k = (0.45, 0, −0.34) to the zone-boundary point k = (0.5, 0, 0). The least direct gap lies at a point near k = (0.45, 0, −0.17). Here k is in the reciprocal axes of the conventional cell."]}, "run_times": {"relaxation_and_ground_state": ["The learned potential PET-MAD, first guess at the structure, which DFT may not use (40 atoms): 30 s on 4 vCPUs (AMD EPYC).", "r²SCAN+rVV10 single point, 2 runs (40 atoms, 36 k-points, spin-polarised): 12 s each on 16 vCPUs (AMD EPYC).", "r²SCAN+rVV10 relaxation, 3 runs (40 atoms): from 18 s (126 k-points, 2 steps) to 27 s (36 k-points, 13 steps) on 16 vCPUs (AMD EPYC), summing to 64 s.", "r²SCAN+rVV10 single point with band energies, 3 runs (40 atoms, 36 k-points): from 9 s (bands at 10 k-points) to 29 s (bands at 90 k-points) on 16 vCPUs (AMD EPYC), summing to 51 s.", "Together these used 39 vCPU-minutes."]}}